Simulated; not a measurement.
{"material": "amorphous SiO₂/largely crystalline HfO₂ with an oxide layer of 75% Ba and 25% Nb", "family": "dipole layers between amorphous silica and largely crystalline hafnia", "design": {"dopant": "Nb", "codopant": "Ba", "share": 75}, "added_cations_1e14_per_cm2": {"Ba": 5.44, "Nb": 1.81}, "method": "Learned potentials made this structure. NEP89 quenched the two films, and PET-MAD relaxed them, and then, with every mass set to 25 u, melted the middle of the stack at 5000 K, held it at 3200 K for 4.5 ps, cooled it to 1400 K in 9 ps and then to 100 K, and relaxed it. r²SCAN at 500 eV (PAW, Γ point, dipole correction) then relaxed it for up to 12 steps, towards 0.12 eV/Å. Atoms tagged 0 stayed where the potentials put them, and those tagged 2 moved as one body. The undoped stacks' and crystalline oxides' values were calculated beforehand in the DFT code, with the same PAW files. A threshold shift is the vacuum step of a blank, which is the same stack with a layer of HfO₂, less this stack's.", "check_against_measurements": "This method missed its check: for six elements, differences between mean shifts were 0.32 V off, where 0.25 was allowed and predicting no change gives 0.44. That supports a large change's direction, and not its size. The other quantities are unchecked. No measured shift was compared for Ba. No measured shift was compared for Nb.", "limits": "There is no silicon channel, gate metal or fixed charge, and the layer was put at the interface by hand. The potentials have no explicit long-range electrostatics. PET-MAD's energies favour large dipoles more than r²SCAN's do, so it probably exaggerates differences between layers. The slab's free faces can set its gap. The melt's height is fixed by an assumed volume for each oxide, which the added thickness mostly repeats.", "note": "This is one small glass. Its step scatters from glass to glass by 0.6 to 1.2 V, depending on the layer, so only the mean of many is a prediction. A state's shares are as the DFT code divides it among the atoms, and another division would give other shares.", "zero_of_the_shifts": "The blank only adds HfO₂ to HfO₂, which should shift nothing, yet its vacuum step lies 0.26 ± 0.05 V from that of the stack with no layer, for an unknown cause. So the zero of these shifts is unsure by about that much, and those from the blank were mostly more negative than the measured ones.", "threshold_shift_of_all_cells_V": {"mean": -1.18, "standard_error": 0.075, "cells": 127, "mean_from_the_stack_with_no_layer": -0.92}, "r2SCAN": {"vacuum_step_hafnia_less_silica_eV": -0.533, "slab_gap_eV": 3.35, "highest_filled_state_shares": {"O": 0.9, "Si": 0.0, "Hf": 0.04, "Nb": 0.0, "Ba": 0.06}, "lowest_empty_state_shares": {"O": 0.33, "Si": 0.0, "Hf": 0.07, "Nb": 0.59, "Ba": 0.01}, "threshold_shift_V": -1.258, "largest_force_left_eV_per_angstrom": 0.084, "dopants": {"Ba": {"effective_coordination_number": 4.42, "oxygen_bond_angstrom": 2.636, "share_of_its_oxygens_on_Si": 0.58, "share_of_its_oxygens_on_Hf": 0.5}, "Nb": {"effective_coordination_number": 5.39, "oxygen_bond_angstrom": 1.958, "share_of_its_oxygens_on_Si": 0.09, "share_of_its_oxygens_on_Hf": 0.82}}, "Si_O_Si_bridges": 43, "oxygens_on_one_Si": 10, "O_O_bonds": 0}, "structure_from_the_learned_potentials": {"cell_angstrom": [10.5, 10.5, 30.0], "elements": "O O Si O Si O Si O O O O Si O Si O O Si O O O O O O Si O O O O Si O O O Si Si Si O O Si O O Si O Si O O Si Si O O Si O Si Si O Si Si O O O O O O O O O O O Si O O Si Si Hf O O Hf O Hf Hf O O O O O O Hf O Hf O O O O O Hf Hf O Hf Hf O O Hf Hf O O Hf Hf Hf O O Hf O Hf O O O O O O Hf Hf O O O Hf O Hf O O O O O O O O O O O O Hf O O O Hf Hf O O O O O Nb Ba Ba O Ba Ba O Nb O Ba Ba O O O", "tags": "1110001100010010101011111100111101111010010011000101000010111001101101012222221122122222112122221221112112112121112222121212112111211111211211211111111111111111111", "positions_angstrom": [[6.081, 2.79, 10.319], [3.576, 5.955, 10.062], [0.5, 6.772, 11.458], [10.055, 2.446, 9.236], [4.059, 4.326, 6.286], [10.076, 6.903, 8.078], [6.33, 5.882, 12.342], [4.532, 2.367, 12.689], [9.13, 8.247, 6.199], [6.52, 6.773, 8.041], [8.006, 0.011, 6.131], [4.21, 7.328, 10.824], [5.602, 4.932, 6.22], [1.937, 6.441, 5.978], [1.102, 7.29, 10.025], [5.473, 0.71, 6.868], [9.564, 4.139, 11.742], [7.048, 4.171, 8.273], [10.026, 8.004, 11.979], [9.766, 10.467, 7.984], [8.923, 0.523, 10.515], [5.426, 7.972, 9.957], [3.2, 8.447, 11.229], [3.379, 1.738, 9.685], [3.698, 3.31, 9.973], [1.481, 6.219, 12.544], [3.003, 5.303, 5.44], [2.064, 6.485, 7.603], [8.256, 0.502, 11.997], [9.31, 3.855, 13.344], [1.479, 4.23, 9.379], [6.155, 4.898, 13.57], [3.913, 1.186, 6.713], [8.416, 8.034, 11.731], [7.034, 4.012, 9.957], [9.29, 1.178, 13.095], [9.809, 5.636, 11.232], [9.46, 9.825, 6.494], [6.549, 5.329, 10.781], [7.665, 1.368, 8.326], [1.809, 9.397, 6.236], [8.039, 7.939, 10.144], [6.841, 5.403, 7.218], [6.835, 9.361, 8.245], [7.593, 6.924, 12.599], [0.858, 2.882, 10.052], [6.793, 7.977, 9.1], [0.389, 10.054, 5.71], [3.007, 0.001, 6.003], [3.322, 0.18, 16.266], [3.948, 2.685, 5.994], [3.07, 4.648, 9.277], [1.074, 7.456, 8.439], [0.328, 6.162, 5.673], [9.141, 1.09, 9.0], [9.542, 6.713, 6.551], [3.391, 9.882, 14.912], [3.537, 4.511, 7.767], [0.333, 2.242, 15.08], [4.448, 0.89, 10.558], [8.396, 3.588, 10.775], [3.166, 1.264, 8.158], [1.465, 8.93, 7.798], [0.423, 3.261, 11.558], [4.908, 6.689, 12.186], [2.218, 7.992, 5.474], [8.039, 9.455, 12.418], [5.462, 1.875, 11.513], [8.254, 5.712, 6.438], [1.856, 1.601, 10.28], [6.946, 0.243, 7.375], [9.443, 2.416, 14.219], [9.849, 8.837, 24.123], [2.845, 2.34, 22.554], [8.094, 4.744, 24.549], [8.098, 0.93, 23.034], [9.843, 2.342, 22.551], [4.596, 0.93, 23.037], [4.746, 5.23, 19.171], [8.259, 1.246, 20.547], [2.846, 7.587, 22.537], [1.097, 9.982, 24.555], [7.823, 9.829, 17.038], [8.1, 9.986, 24.555], [9.847, 5.06, 22.735], [6.348, 8.838, 24.127], [6.346, 10.314, 22.745], [1.099, 6.175, 23.017], [9.757, 6.683, 19.04], [7.914, 5.513, 17.012], [4.594, 9.985, 24.56], [4.559, 9.02, 20.771], [9.852, 7.588, 22.535], [2.848, 3.593, 24.135], [6.346, 3.596, 24.13], [8.095, 2.3, 24.506], [2.769, 2.654, 20.43], [9.845, 3.594, 24.133], [9.848, 10.314, 22.739], [2.901, 9.297, 19.013], [7.832, 10.302, 18.939], [8.09, 5.286, 18.986], [4.598, 2.298, 24.511], [4.506, 3.692, 20.493], [6.33, 7.804, 20.505], [1.097, 0.929, 23.033], [9.896, 2.662, 20.271], [1.143, 6.496, 20.873], [1.097, 7.539, 24.493], [9.803, 8.036, 20.459], [1.097, 4.738, 24.551], [0.926, 5.359, 19.18], [6.101, 9.167, 18.938], [1.098, 8.993, 20.649], [6.347, 5.061, 22.729], [8.1, 7.545, 24.488], [6.342, 2.34, 22.55], [2.849, 5.058, 22.737], [2.828, 7.822, 20.449], [8.098, 6.178, 23.015], [4.595, 6.458, 20.893], [4.598, 4.742, 24.551], [7.999, 6.481, 20.887], [2.847, 8.836, 24.125], [1.097, 1.208, 20.862], [1.774, 2.456, 16.981], [1.093, 2.295, 24.508], [2.977, 1.339, 18.916], [3.483, 1.828, 16.151], [6.203, 1.176, 18.935], [6.349, 7.591, 22.536], [6.278, 6.559, 18.925], [8.15, 3.744, 20.569], [4.49, 10.191, 17.289], [0.258, 1.764, 18.459], [8.262, 2.344, 15.27], [4.601, 7.544, 24.488], [2.213, 4.116, 15.739], [6.445, 2.613, 20.365], [2.847, 10.312, 22.741], [8.014, 9.012, 20.548], [4.557, 1.15, 20.885], [4.598, 6.177, 23.016], [1.205, 0.005, 19.165], [6.773, 1.102, 12.089], [1.096, 3.806, 20.655], [9.871, 9.657, 18.888], [4.617, 5.261, 17.148], [2.942, 6.408, 18.886], [2.783, 5.668, 16.652], [9.729, 5.505, 15.479], [6.068, 3.372, 15.807], [0.999, 6.071, 17.218], [5.876, 7.972, 16.552], [3.268, 4.651, 13.209], [9.837, 4.141, 18.765], [4.553, 10.405, 19.32], [6.381, 3.965, 18.824], [2.725, 10.344, 12.589], [9.822, 10.29, 15.859], [2.389, 3.858, 18.424], [3.214, 6.744, 15.323], [1.744, 0.213, 16.934]]}, "structure_after_r2SCAN": {"cell_angstrom": [10.5, 10.5, 30.0], "elements": "O O Si O Si O Si O O O O Si O Si O O Si O O O O O O Si O O O O Si O O O Si Si Si O O Si O O Si O Si O O Si Si O O Si O Si Si O Si Si O O O O O O O O O O O Si O O Si Si Hf O O Hf O Hf Hf O O O O O O Hf O Hf O O O O O Hf Hf O Hf Hf O O Hf Hf O O Hf Hf Hf O O Hf O Hf O O O O O O Hf Hf O O O Hf O Hf O O O O O O O O O O O O Hf O O O Hf Hf O O O O O Nb Ba Ba O Ba Ba O Nb O Ba Ba O O O", "tags": "1110001100010010101011111100111101111010010011000101000010111001101101012222221122122222112122221221112112112121112222121212112111211111211211211111111111111111111", "positions_angstrom": [[6.028, 2.747, 10.282], [3.583, 5.968, 10.011], [0.466, 6.717, 11.391], [10.055, 2.446, 9.236], [4.059, 4.326, 6.286], [10.076, 6.903, 8.078], [6.28, 5.876, 12.293], [4.549, 2.424, 12.664], [9.13, 8.247, 6.199], [6.52, 6.773, 8.041], [8.006, 0.011, 6.131], [4.205, 7.322, 10.788], [5.602, 4.932, 6.22], [1.937, 6.441, 5.978], [1.066, 7.355, 10.018], [5.473, 0.71, 6.868], [9.46, 4.174, 11.613], [7.048, 4.171, 8.273], [10.021, 7.94, 12.017], [9.766, 10.467, 7.984], [8.941, 0.48, 10.5], [5.449, 7.969, 9.969], [3.177, 8.444, 11.102], [3.34, 1.747, 9.685], [3.66, 3.315, 9.973], [1.474, 6.114, 12.402], [3.003, 5.303, 5.44], [2.064, 6.485, 7.603], [8.188, 0.495, 11.943], [8.977, 3.997, 13.146], [1.46, 4.262, 9.378], [6.114, 4.9, 13.505], [3.913, 1.186, 6.713], [8.413, 8.034, 11.716], [6.965, 3.982, 9.925], [9.118, 1.309, 13.016], [9.738, 5.655, 11.072], [9.46, 9.825, 6.494], [6.518, 5.314, 10.744], [7.665, 1.368, 8.326], [1.809, 9.397, 6.236], [8.059, 7.975, 10.13], [6.841, 5.403, 7.218], [6.835, 9.361, 8.245], [7.558, 6.93, 12.554], [0.828, 2.923, 10.058], [6.793, 7.977, 9.1], [0.389, 10.054, 5.71], [3.007, 0.001, 6.003], [2.802, 0.933, 15.755], [3.948, 2.685, 5.994], [3.058, 4.655, 9.271], [1.074, 7.456, 8.439], [0.328, 6.162, 5.673], [9.141, 1.09, 9.0], [9.542, 6.713, 6.551], [2.945, 10.448, 14.532], [3.537, 4.511, 7.767], [-0.139, 2.646, 14.947], [4.352, 0.869, 10.568], [8.36, 3.551, 10.63], [3.166, 1.264, 8.158], [1.465, 8.93, 7.798], [0.339, 3.305, 11.547], [4.874, 6.704, 12.158], [2.218, 7.992, 5.474], [8.112, 9.453, 12.459], [5.394, 1.836, 11.486], [8.254, 5.712, 6.438], [1.81, 1.633, 10.271], [6.946, 0.243, 7.375], [9.004, 2.615, 14.079], [9.34, 9.59, 23.54], [2.336, 3.092, 21.972], [7.585, 5.496, 23.967], [7.588, 1.682, 22.452], [9.334, 3.095, 21.969], [4.087, 1.682, 22.455], [4.242, 5.942, 18.565], [7.734, 1.966, 20.019], [2.336, 8.34, 21.955], [0.588, 10.734, 23.972], [7.342, 10.332, 16.511], [7.591, 10.739, 23.973], [9.338, 5.813, 22.152], [5.838, 9.591, 23.544], [5.836, 11.067, 22.163], [0.589, 6.928, 22.435], [9.206, 7.411, 18.469], [7.422, 6.013, 16.478], [4.084, 10.738, 23.978], [4.046, 9.77, 20.234], [9.343, 8.341, 21.952], [2.338, 4.346, 23.553], [5.837, 4.349, 23.548], [7.585, 3.053, 23.924], [2.2, 3.452, 19.868], [9.336, 4.347, 23.551], [9.339, 11.067, 22.157], [2.442, 10.003, 18.429], [7.329, 11.001, 18.348], [7.572, 5.991, 18.431], [4.089, 3.051, 23.928], [3.958, 4.433, 19.901], [5.812, 8.523, 19.908], [0.588, 1.681, 22.451], [9.373, 3.384, 19.73], [0.632, 7.245, 20.276], [0.588, 8.292, 23.911], [9.3, 8.767, 19.88], [0.588, 5.49, 23.969], [0.368, 6.094, 18.608], [5.565, 9.918, 18.378], [0.618, 9.722, 20.092], [5.838, 5.814, 22.147], [7.59, 8.298, 23.906], [5.833, 3.093, 21.968], [2.339, 5.811, 22.155], [2.344, 8.535, 19.863], [7.588, 6.931, 22.433], [4.082, 7.199, 20.3], [4.089, 5.495, 23.969], [7.466, 7.222, 20.312], [2.337, 9.589, 23.543], [0.599, 1.953, 20.32], [1.152, 3.128, 16.489], [0.583, 3.048, 23.925], [2.473, 2.07, 18.414], [2.846, 2.56, 15.491], [5.76, 1.934, 18.317], [5.84, 8.344, 21.954], [5.75, 7.29, 18.296], [7.642, 4.476, 20.011], [4.039, 11.116, 16.763], [-0.279, 2.451, 17.975], [7.769, 2.438, 15.016], [4.091, 8.297, 23.906], [1.437, 4.848, 15.272], [5.939, 3.319, 19.816], [2.338, 11.065, 22.159], [7.504, 9.734, 19.941], [4.154, 1.902, 20.311], [4.088, 6.93, 22.434], [0.73, 0.72, 18.658], [6.667, 0.948, 11.957], [0.526, 4.57, 20.143], [9.4, 10.346, 18.314], [3.974, 5.693, 16.583], [2.454, 7.124, 18.267], [2.205, 6.382, 16.136], [9.209, 5.963, 14.955], [5.735, 3.642, 15.793], [0.439, 6.914, 16.667], [5.17, 8.873, 15.895], [3.201, 4.503, 13.207], [9.325, 4.848, 18.189], [4.051, 11.158, 18.792], [5.87, 4.677, 18.301], [2.11, 10.148, 12.27], [9.514, 10.336, 15.561], [1.753, 4.575, 17.915], [2.765, 7.554, 14.944], [1.28, 0.868, 16.481]]}, "run_times": ["melt and quench of 2 cells with the learned potential PET-MAD, 64 runs (163 atoms): 2,901 to 10,385 s each on 4 vCPUs (AMD EPYC, Intel Xeon).", "r²SCAN relaxation, 127 runs (163 atoms): 127 to 1,508 s each on 16 vCPUs (AMD EPYC, Intel Xeon).", "HSE06 single point, 4 runs (163 atoms): 476 to 915 s each on 16 vCPUs (AMD EPYC, Intel Xeon)."]}